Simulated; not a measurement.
{"material": "amorphous SiO₂/largely crystalline HfO₂ with an oxide layer of Ga", "family": "dipole layers between amorphous silica and largely crystalline hafnia", "design": {"dopant": "Ga", "codopant": null, "share": 50}, "added_cations_1e14_per_cm2": {"Ga": 7.26}, "method": "Learned potentials made this structure. NEP89 quenched the two films, and PET-MAD relaxed them, and then, with every mass set to 25 u, melted the middle of the stack at 5000 K, held it at 3200 K for 4.5 ps, cooled it to 1400 K in 9 ps and then to 100 K, and relaxed it. r²SCAN at 500 eV (PAW, Γ point, dipole correction) then relaxed it for up to 12 steps, towards 0.12 eV/Å. Atoms tagged 0 stayed where the potentials put them, and those tagged 2 moved as one body. The undoped stacks' and crystalline oxides' values were calculated beforehand in the DFT code, with the same PAW files. A threshold shift is the vacuum step of a blank, which is the same stack with a layer of HfO₂, less this stack's.", "check_against_measurements": "This method missed its check: for six elements, differences between mean shifts were 0.32 V off, where 0.25 was allowed and predicting no change gives 0.44. That supports a large change's direction, and not its size. The other quantities are unchecked. No measured shift was compared for Ga.", "limits": "There is no silicon channel, gate metal or fixed charge, and the layer was put at the interface by hand. The potentials have no explicit long-range electrostatics. PET-MAD's energies favour large dipoles more than r²SCAN's do, so it probably exaggerates differences between layers. The slab's free faces can set its gap. The melt's height is fixed by an assumed volume for each oxide, which the added thickness mostly repeats.", "note": "This is one small glass. Its step scatters from glass to glass by 0.6 to 1.2 V, depending on the layer, so only the mean of many is a prediction. A state's shares are as the DFT code divides it among the atoms, and another division would give other shares.", "zero_of_the_shifts": "The blank only adds HfO₂ to HfO₂, which should shift nothing, yet its vacuum step lies 0.26 ± 0.05 V from that of the stack with no layer, for an unknown cause. So the zero of these shifts is unsure by about that much, and those from the blank were mostly more negative than the measured ones.", "threshold_shift_of_all_cells_V": {"mean": 0.137, "standard_error": 0.067, "cells": 128, "mean_from_the_stack_with_no_layer": 0.402}, "r2SCAN": {"vacuum_step_hafnia_less_silica_eV": -2.971, "slab_gap_eV": 3.174, "highest_filled_state_shares": {"O": 0.95, "Si": 0.03, "Hf": 0.0, "Ga": 0.02}, "lowest_empty_state_shares": {"O": 0.41, "Si": 0.0, "Hf": 0.53, "Ga": 0.05}, "threshold_shift_V": 1.281, "largest_force_left_eV_per_angstrom": 1.092, "dopants": {"Ga": {"effective_coordination_number": 4.07, "oxygen_bond_angstrom": 1.876, "share_of_its_oxygens_on_Si": 0.41, "share_of_its_oxygens_on_Hf": 0.59}}, "Si_O_Si_bridges": 41, "oxygens_on_one_Si": 14, "O_O_bonds": 0}, "structure_from_the_learned_potentials": {"cell_angstrom": [10.5, 10.5, 28.0], "elements": "O O O O O O O O O Si O O Si Si O Si Si Si O O O O O O O Si O O O O O Si O O O O O O O O O O Si Si Si O Si O O O Si O O O Si Si O O Si Si Si O Si O Si Si O O Si O Si Si O Hf O O O O O O O Hf Hf O O O Hf Hf O Hf O O O Hf Hf O Hf O O O Hf O O O O O O Hf O O O O Hf O O Hf O Hf Hf O O O O Hf O Hf O O O O O Hf O Hf Hf O Hf Hf O Hf O Hf O O Ga O O O O Ga O O Ga Ga O O Ga O O O Ga O Ga Ga", "tags": "10010001001010111010110111011000110111100011001000000010111011111011000022212112122111212112221111111212121121222111112212211211122222122122212211111111111111111111", "positions_angstrom": [[2.396, 2.141, 10.303], [7.977, 2.748, 6.639], [0.426, 9.484, 7.221], [1.844, 4.161, 11.87], [2.584, 2.646, 5.511], [4.185, 0.449, 5.972], [9.515, 9.741, 5.034], [1.552, 5.511, 9.621], [2.039, 4.202, 7.538], [7.746, 1.691, 7.834], [0.522, 9.255, 11.825], [6.371, 1.012, 7.377], [2.779, 0.912, 9.282], [0.568, 9.525, 5.595], [5.648, 5.851, 15.509], [5.303, 5.092, 9.488], [0.821, 5.048, 10.971], [9.56, 9.828, 8.009], [5.138, 3.822, 10.493], [1.297, 8.131, 5.097], [8.508, 6.229, 9.873], [4.387, 0.742, 9.298], [8.597, 4.931, 5.397], [8.658, 8.181, 11.619], [7.644, 2.271, 9.323], [2.037, 2.514, 11.866], [0.085, 3.268, 6.009], [8.373, 5.668, 12.459], [5.343, 6.399, 10.468], [8.351, 9.051, 7.253], [9.152, 0.88, 7.839], [5.559, 10.349, 6.63], [5.443, 3.912, 13.092], [0.156, 6.445, 11.515], [2.138, 6.81, 7.273], [2.232, 10.077, 10.113], [9.78, 9.323, 9.506], [7.585, 3.3, 11.735], [0.651, 1.765, 12.228], [9.245, 4.48, 7.981], [2.243, 1.184, 7.664], [7.773, 6.522, 7.348], [9.032, 6.646, 11.344], [4.535, 7.57, 11.261], [9.147, 3.828, 6.473], [1.614, 5.299, 5.214], [2.644, 5.564, 15.53], [8.038, 7.598, 5.012], [1.598, 0.23, 5.262], [6.657, 4.666, 8.608], [1.607, 3.85, 6.019], [4.051, 5.562, 8.531], [10.165, 6.702, 6.377], [6.602, 9.758, 5.491], [5.917, 3.146, 11.761], [1.216, 6.734, 5.938], [2.82, 9.599, 12.908], [5.127, 7.494, 12.759], [5.369, 9.919, 9.366], [2.69, 1.112, 6.094], [8.857, 4.127, 12.199], [4.849, 8.961, 10.538], [9.579, 9.388, 11.076], [6.917, 10.144, 9.715], [2.156, 9.155, 11.481], [8.066, 5.465, 8.529], [0.994, 3.946, 17.699], [8.896, 0.31, 11.562], [8.619, 6.443, 5.976], [5.19, 9.317, 7.862], [2.451, 5.576, 8.286], [8.099, 9.102, 5.642], [5.535, 3.98, 21.171], [4.065, 7.48, 22.558], [2.769, 2.234, 22.933], [0.998, 5.462, 15.593], [5.212, 9.23, 22.984], [6.849, 5.728, 19.216], [1.652, 2.249, 19.416], [8.064, 3.982, 20.981], [7.095, 2.64, 14.942], [6.651, 5.73, 21.462], [1.401, 2.233, 21.458], [9.07, 0.256, 14.445], [9.322, 5.644, 19.168], [3.301, 4.361, 14.679], [1.402, 9.232, 21.456], [0.216, 5.917, 17.701], [10.463, 2.23, 22.985], [0.489, 1.922, 17.704], [4.734, 0.207, 18.124], [2.77, 9.235, 22.931], [2.768, 5.736, 22.932], [4.065, 0.48, 22.561], [8.133, 4.021, 18.627], [4.458, 2.3, 15.894], [2.762, 4.084, 18.858], [6.233, 3.939, 17.336], [1.541, 5.786, 19.36], [6.819, 2.188, 19.151], [5.725, 9.268, 17.126], [2.815, 7.482, 20.974], [1.966, 0.527, 17.591], [5.21, 5.73, 22.984], [1.436, 9.387, 15.553], [8.019, 5.733, 22.938], [9.347, 2.414, 18.996], [5.581, 3.804, 15.018], [0.285, 3.983, 21.172], [9.101, 4.856, 16.82], [0.286, 7.482, 21.171], [10.463, 9.232, 22.984], [9.316, 7.482, 22.564], [9.76, 7.832, 17.795], [4.022, 2.539, 18.756], [5.453, 5.902, 17.658], [9.885, 0.087, 17.958], [0.873, 9.243, 17.41], [4.064, 3.979, 22.562], [8.065, 0.482, 20.979], [1.846, 9.079, 19.297], [8.021, 2.234, 22.939], [8.066, 7.481, 20.98], [10.204, 3.816, 15.403], [4.532, 7.869, 17.956], [6.652, 2.232, 21.464], [7.22, 9.288, 19.217], [1.697, 7.353, 17.346], [3.093, 6.978, 14.808], [2.815, 0.482, 20.975], [5.537, 0.482, 21.172], [9.318, 0.48, 22.562], [0.286, 0.482, 21.168], [1.4, 5.733, 21.458], [2.917, 7.318, 18.941], [5.212, 2.231, 22.988], [6.653, 9.231, 21.461], [8.174, 0.646, 18.856], [5.539, 7.481, 21.171], [9.315, 3.981, 22.565], [8.02, 9.234, 22.937], [8.138, 7.401, 18.859], [2.812, 3.982, 20.977], [10.462, 5.732, 22.986], [2.829, 8.913, 14.569], [3.063, 2.104, 13.051], [4.778, 8.911, 15.349], [4.172, 5.598, 19.255], [6.876, 7.502, 17.275], [3.127, 0.827, 19.025], [2.861, 7.663, 11.233], [9.5, 3.581, 13.597], [5.43, 2.079, 17.673], [4.983, 7.193, 14.474], [5.897, 1.54, 11.734], [9.351, 2.307, 16.441], [7.334, 1.113, 10.68], [9.963, 4.096, 10.995], [7.13, 0.445, 16.964], [3.353, 5.311, 17.02], [8.078, 1.28, 15.527], [1.224, 2.433, 15.58], [9.906, 0.894, 13.05], [2.885, 2.52, 14.801]]}, "structure_after_r2SCAN": {"cell_angstrom": [10.5, 10.5, 28.0], "elements": "O O O O O O O O O Si O O Si Si O Si Si Si O O O O O O O Si O O O O O Si O O O O O O O O O O Si Si Si O Si O O O Si O O O Si Si O O Si Si Si O Si O Si Si O O Si O Si Si O Hf O O O O O O O Hf Hf O O O Hf Hf O Hf O O O Hf Hf O Hf O O O Hf O O O O O O Hf O O O O Hf O O Hf O Hf Hf O O O O Hf O Hf O O O O O Hf O Hf Hf O Hf Hf O Hf O Hf O O Ga O O O O Ga O O Ga Ga O O Ga O O O Ga O Ga Ga", "tags": "10010001001010111010110111011000110111100011001000000010111011111011000022212112122111212112221111111212121121222111112212211211122222122122212211111111111111111111", "positions_angstrom": [[2.315, 2.027, 10.34], [7.977, 2.748, 6.639], [0.426, 9.484, 7.221], [1.619, 4.039, 11.871], [2.584, 2.646, 5.511], [4.185, 0.449, 5.972], [9.515, 9.741, 5.034], [1.595, 5.471, 9.626], [2.039, 4.202, 7.538], [7.746, 1.691, 7.834], [0.561, 9.179, 11.733], [6.371, 1.012, 7.377], [2.739, 0.877, 9.243], [0.568, 9.525, 5.595], [5.205, 6.726, 15.211], [5.27, 5.029, 9.437], [0.764, 5.0, 10.887], [9.56, 9.828, 8.009], [4.913, 3.69, 10.28], [1.297, 8.131, 5.097], [8.445, 6.228, 9.939], [4.354, 0.738, 9.348], [8.597, 4.931, 5.397], [8.7, 8.221, 11.682], [7.627, 2.232, 9.342], [1.908, 2.398, 11.878], [0.085, 3.268, 6.009], [8.645, 5.676, 12.594], [5.33, 6.277, 10.492], [8.351, 9.051, 7.253], [9.152, 0.88, 7.839], [5.559, 10.349, 6.63], [5.071, 4.169, 12.831], [0.2, 6.432, 11.439], [2.138, 6.81, 7.273], [2.157, 9.96, 9.852], [9.7, 9.366, 9.529], [7.253, 3.851, 11.378], [0.651, 1.494, 12.294], [9.245, 4.48, 7.981], [2.243, 1.184, 7.664], [7.773, 6.522, 7.348], [9.1, 6.715, 11.35], [4.491, 7.501, 11.155], [9.147, 3.828, 6.473], [1.614, 5.299, 5.214], [2.218, 6.381, 15.071], [8.038, 7.598, 5.012], [1.598, 0.23, 5.262], [6.657, 4.666, 8.608], [1.607, 3.85, 6.019], [4.051, 5.562, 8.531], [10.165, 6.702, 6.377], [6.602, 9.758, 5.491], [5.716, 3.293, 11.638], [1.216, 6.734, 5.938], [2.916, 9.87, 12.484], [5.157, 7.548, 12.611], [5.317, 9.913, 9.352], [2.69, 1.112, 6.094], [8.716, 4.153, 11.886], [4.732, 8.841, 10.355], [9.592, 9.468, 11.115], [6.825, 10.122, 9.813], [2.139, 9.133, 11.26], [8.066, 5.465, 8.529], [0.562, 4.938, 17.37], [8.849, 0.365, 11.593], [8.619, 6.443, 5.976], [5.19, 9.317, 7.862], [2.451, 5.576, 8.286], [8.099, 9.102, 5.642], [5.079, 4.996, 20.725], [3.61, 8.496, 22.112], [2.314, 3.249, 22.487], [0.56, 6.277, 15.102], [4.756, 10.246, 22.538], [6.404, 6.766, 18.814], [1.214, 3.195, 18.982], [7.609, 4.998, 20.535], [7.118, 3.938, 14.559], [6.196, 6.746, 21.016], [0.945, 3.249, 21.012], [8.452, 0.857, 14.376], [8.87, 6.653, 18.642], [2.967, 5.208, 14.235], [0.947, 10.248, 21.01], [-0.216, 6.855, 17.171], [10.008, 3.246, 22.539], [0.107, 2.932, 17.21], [4.254, 1.126, 17.777], [2.315, 10.251, 22.485], [2.313, 6.752, 22.486], [3.61, 1.496, 22.115], [7.678, 5.033, 18.194], [4.263, 3.254, 15.564], [2.325, 5.08, 18.423], [5.871, 4.929, 16.983], [1.072, 6.813, 18.911], [6.367, 3.184, 18.8], [5.276, 10.244, 16.772], [2.36, 8.498, 20.528], [1.542, 1.498, 17.095], [4.754, 6.745, 22.538], [0.992, 10.383, 15.037], [7.564, 6.749, 22.491], [8.879, 3.422, 18.462], [5.312, 4.723, 14.626], [-0.171, 4.999, 20.726], [8.701, 5.72, 16.331], [-0.17, 8.498, 20.725], [10.008, 10.248, 22.538], [8.86, 8.498, 22.118], [9.311, 8.815, 17.285], [3.572, 3.519, 18.296], [5.002, 6.873, 17.272], [9.458, 1.067, 17.572], [0.392, 10.219, 16.917], [3.608, 4.995, 22.116], [7.61, 1.498, 20.533], [1.342, 10.076, 18.83], [7.566, 3.25, 22.492], [7.611, 8.497, 20.533], [9.612, 4.678, 14.803], [4.078, 8.838, 17.536], [6.197, 3.248, 21.018], [6.766, 10.298, 18.74], [1.252, 8.344, 16.857], [2.677, 7.842, 14.47], [2.359, 1.498, 20.529], [5.082, 1.498, 20.725], [8.862, 1.496, 22.116], [-0.169, 1.498, 20.721], [0.945, 6.749, 21.012], [2.427, 8.327, 18.491], [4.756, 3.247, 22.542], [6.198, 10.247, 21.015], [7.753, 1.668, 18.43], [5.084, 8.497, 20.724], [8.86, 4.997, 22.119], [7.565, 10.25, 22.49], [7.715, 8.407, 18.396], [2.357, 4.998, 20.531], [10.007, 6.748, 22.54], [2.444, 9.819, 14.201], [2.919, 2.26, 13.152], [4.386, 9.816, 14.962], [3.69, 6.613, 18.831], [6.431, 8.486, 16.844], [2.662, 1.81, 18.577], [2.825, 7.617, 11.193], [9.268, 3.336, 13.172], [5.043, 3.017, 17.308], [4.548, 8.097, 14.171], [6.013, 1.721, 11.891], [9.042, 3.131, 15.924], [7.266, 1.101, 10.708], [9.862, 4.119, 10.74], [6.568, 1.625, 16.605], [2.876, 6.175, 16.596], [7.601, 2.252, 15.108], [0.844, 3.514, 15.196], [9.575, 1.34, 13.068], [2.59, 3.384, 14.536]]}, "run_times": ["melt and quench of 2 cells with the learned potential PET-MAD, 64 runs (164 atoms): 2,658 to 6,344 s each on 4 vCPUs (AMD EPYC, Intel Xeon).", "r²SCAN relaxation, 128 runs (164 atoms): 89 to 1,094 s each on 16 vCPUs (AMD EPYC, Intel Xeon).", "HSE06 single point, 4 runs (164 atoms): 358 to 728 s each on 16 vCPUs (AMD EPYC, Intel Xeon)."]}